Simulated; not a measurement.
{"formula": "CsTlCaCl6", "space_group": "P312", "property": "band gap", "method": {"name": "HSE06, without phonons or spin–orbit coupling, but for the values that name the coupling", "program": "dft", "known_error": "In our tests on 150 semiconductors to which it gave 1 to 4 eV, HSE06 missed the measured gap by 0.3 eV on average, and was up to about 1 eV too narrow in ionic ones."}, "notes": ["The change that spin–orbit coupling makes to the gap is from HSE06 made self-consistent with it.", "Coordinates of k are in the reciprocal axes of the conventional cell."], "values": {"band_gap_eV": 3.8, "gap_type": "direct", "valence_top_at": "Γ", "conduction_bottom_at": "Γ", "least_direct_gap_eV": 3.8, "band_gap_with_spin_orbit_eV": 3.79, "least_direct_gap_with_spin_orbit_eV": 3.79}, "structure": {"cell": {"a": 6.939, "c": 7.551}, "sites": [["Cs", "1a", 0, 0, 0], ["Tl", "1d", "1/3", "2/3", 0.5], ["Ca", "1f", "2/3", "1/3", 0.5], ["Cl", "6l", 0.0132, 0.3801, 0.2977]], "relaxed_in": "r²SCAN+rVV10", "starting_structure": "a calculated one from the Alexandria database"}, "ground_state": {"method": "r²SCAN+rVV10", "program": "dft", "energy_above_hull_meV_per_atom": 45, "band_gap_eV": 3.01, "band_gap_with_spin_orbit_eV": 3.0, "magnetic_order": "none"}, "notes_on_the_results": {"notes": ["The valence bands are as high at a point near k = (0.23, −0.12, 0.06), to within 0.01 eV."]}, "run_times": {"this_property": ["HSE06 single point with band energies, 2 runs (9 atoms, 3×3×3 k-mesh): 8 s (bands at 1 k-point) and 17 s (bands at 4 k-points) on 16 vCPUs (AMD EPYC).", "HSE06+SOC single point with band energies (9 atoms, 3×3×3 k-mesh, bands at 1 k-point): 3.1 min on 16 vCPUs (Intel Xeon).", "Together these used 56 vCPU-minutes."]}}